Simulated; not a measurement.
{"formula": "ZnS", "space_group": "P3m1", "property": "infrared spectrum", "method": {"name": "r²SCAN, from the harmonic vibrations at Γ and the Born charges", "program": "dft", "known_error": "In our tests of r²SCAN on 200 measured infrared and Raman lines of 41 crystals, half of the frequencies were within 1.6% and nine in ten within 7%, soft ones worst, but no intensity was compared with a measurement."}, "notes": ["By symmetry, the optical modes are 15A1 + 15E, seen in both Raman and infrared spectra.", "Only a few kinds of bond are examined in naming a mode's motion, so it may also stretch others.", "The lines are at their harmonic, transverse frequencies. Stability away from Γ wasn't calculated. Intensities are areas, averaged over directions and for a mole of the formula as it's written. A relative one has the largest as 100. Brackets give the direction of the field that is absorbed. Only the main shares of the kinetic energy are given.", "The remaining notes are on the crystal's structure and ground state.", "The gap in r²SCAN is typically 20 to 30% too narrow, by our tests."], "values": {"infrared_active_lines": 30, "strongest_line_cm-1": 274, "its_intensity_km_per_mol": 345, "total_intensity_km_per_mol": 535, "highest_polar_longitudinal_frequency_cm-1": 343, "lines": [{"frequency_cm-1": 34, "symmetry": "E (⊥ c)", "relative_intensity": 0, "raman_active": true, "kinetic_energy": "Zn 69%, S 31%"}, {"frequency_cm-1": 34, "symmetry": "E (⊥ c)", "relative_intensity": 0, "raman_active": true, "kinetic_energy": "Zn 69%, S 31%"}, {"frequency_cm-1": 58, "symmetry": "E (⊥ c)", "relative_intensity": 0, "raman_active": true, "kinetic_energy": "Zn 72%, S 28%"}, {"frequency_cm-1": 58, "symmetry": "E (⊥ c)", "relative_intensity": 0, "raman_active": true, "kinetic_energy": "Zn 72%, S 28%"}, {"frequency_cm-1": 69, "symmetry": "E (⊥ c)", "relative_intensity": 0, "raman_active": true, "kinetic_energy": "Zn 75%, S 25%"}, {"frequency_cm-1": 69, "symmetry": "E (⊥ c)", "relative_intensity": 0, "raman_active": true, "kinetic_energy": "Zn 75%, S 25%"}, {"frequency_cm-1": 72, "symmetry": "E (⊥ c)", "relative_intensity": 0, "raman_active": true, "kinetic_energy": "Zn 76%, S 24%"}, {"frequency_cm-1": 77, "symmetry": "A1 (∥ c)", "relative_intensity": 0, "raman_active": true, "kinetic_energy": "Zn 70%, S 30%"}, {"frequency_cm-1": 78, "symmetry": "A1 (∥ c)", "relative_intensity": 0, "raman_active": true, "kinetic_energy": "Zn 70%, S 30%"}, {"frequency_cm-1": 142, "symmetry": "A1 (∥ c)", "relative_intensity": 0, "raman_active": true, "kinetic_energy": "Zn 79%, S 21%"}, {"frequency_cm-1": 142, "symmetry": "A1 (∥ c)", "relative_intensity": 0, "raman_active": true, "kinetic_energy": "Zn 79%, S 21%"}, {"frequency_cm-1": 183, "symmetry": "A1 (∥ c)", "relative_intensity": 0, "raman_active": true, "kinetic_energy": "Zn 91%"}, {"frequency_cm-1": 183, "symmetry": "A1 (∥ c)", "relative_intensity": 0, "raman_active": true, "kinetic_energy": "Zn 91%"}, {"frequency_cm-1": 196, "symmetry": "A1 (∥ c)", "relative_intensity": 0, "raman_active": true, "kinetic_energy": "Zn 97%"}, {"frequency_cm-1": 273, "symmetry": "A1 (∥ c)", "relative_intensity": 52, "raman_active": true, "kinetic_energy": "S 67%, Zn 33%", "motion": "stretches Zn–S"}, {"frequency_cm-1": 274, "symmetry": "E (⊥ c)", "relative_intensity": 100, "raman_active": true, "kinetic_energy": "S 67%, Zn 33%", "motion": "stretches Zn–S"}, {"frequency_cm-1": 275, "symmetry": "E (⊥ c)", "relative_intensity": 1, "raman_active": true, "kinetic_energy": "S 69%, Zn 31%", "motion": "stretches Zn–S"}, {"frequency_cm-1": 276, "symmetry": "E (⊥ c)", "relative_intensity": 1, "raman_active": true, "kinetic_energy": "S 69%, Zn 31%", "motion": "stretches Zn–S"}, {"frequency_cm-1": 279, "symmetry": "E (⊥ c)", "relative_intensity": 0, "raman_active": true, "kinetic_energy": "S 73%, Zn 27%", "motion": "stretches Zn–S"}, {"frequency_cm-1": 280, "symmetry": "E (⊥ c)", "relative_intensity": 0, "raman_active": true, "kinetic_energy": "S 72%, Zn 28%", "motion": "stretches Zn–S"}, {"frequency_cm-1": 284, "symmetry": "E (⊥ c)", "relative_intensity": 0, "raman_active": true, "kinetic_energy": "S 74%, Zn 26%", "motion": "stretches Zn–S"}, {"frequency_cm-1": 286, "symmetry": "E (⊥ c)", "relative_intensity": 0, "raman_active": true, "kinetic_energy": "S 75%, Zn 25%", "motion": "stretches Zn–S"}, {"frequency_cm-1": 288, "symmetry": "E (⊥ c)", "relative_intensity": 0, "raman_active": true, "kinetic_energy": "S 75%, Zn 25%", "motion": "stretches Zn–S"}, {"frequency_cm-1": 338, "symmetry": "A1 (∥ c)", "relative_intensity": 0, "raman_active": true, "kinetic_energy": "S 95%", "motion": "stretches Zn–S"}, {"frequency_cm-1": 338, "symmetry": "A1 (∥ c)", "relative_intensity": 0, "raman_active": true, "kinetic_energy": "S 91%", "motion": "stretches Zn–S"}, {"frequency_cm-1": 339, "symmetry": "A1 (∥ c)", "relative_intensity": 0, "raman_active": true, "kinetic_energy": "S 90%", "motion": "stretches Zn–S"}, {"frequency_cm-1": 340, "symmetry": "A1 (∥ c)", "relative_intensity": 0, "raman_active": true, "kinetic_energy": "S 79%, Zn 21%", "motion": "stretches Zn–S"}, {"frequency_cm-1": 340, "symmetry": "A1 (∥ c)", "relative_intensity": 0, "raman_active": true, "kinetic_energy": "S 82%, Zn 18%", "motion": "stretches Zn–S"}, {"frequency_cm-1": 342, "symmetry": "A1 (∥ c)", "relative_intensity": 0, "raman_active": true, "kinetic_energy": "S 70%, Zn 30%", "motion": "stretches Zn–S"}, {"frequency_cm-1": 342, "symmetry": "A1 (∥ c)", "relative_intensity": 0, "raman_active": true, "kinetic_energy": "S 71%, Zn 29%", "motion": "stretches Zn–S"}]}, "measured": ["Measured on ZnS (phase not stated): zone-centre LO phonon 43.6 meV.", "Measured on ZnS (phase not stated): zone-centre LO phonon 353 cm⁻¹ (single crystal, Raman scattering).", "Measured on ZnS (β, F-43m): zone-centre LO phonon 352 cm⁻¹."], "structure": {"cell": {"a": 3.81, "c": 24.91}, "sites": [["Zn", "1a", 0, 0, 0], ["Zn", "1a", 0, 0, 0.2504], ["Zn", "1a", 0, 0, 0.6253], ["Zn", "1b", "1/3", "2/3", 0.1251], ["Zn", "1b", "1/3", "2/3", 0.3755], ["Zn", "1b", "1/3", "2/3", 0.7502], ["Zn", "1c", "2/3", "1/3", 0.5004], ["Zn", "1c", "2/3", "1/3", 0.8751], ["S", "1a", 0, 0, 0.0937], ["S", "1a", 0, 0, 0.3442], ["S", "1a", 0, 0, 0.719], ["S", "1b", "1/3", "2/3", 0.2189], ["S", "1b", "1/3", "2/3", 0.4691], ["S", "1b", "1/3", "2/3", 0.8439], ["S", "1c", "2/3", "1/3", 0.594], ["S", "1c", "2/3", "1/3", 0.9688]], "relaxed_in": "r²SCAN", "starting_structure": "a calculated one from the Materials Project"}, "ground_state": {"method": "r²SCAN", "program": "dft", "energy_above_hull_meV_per_atom": 0, "magnetic_order": "none"}, "notes_on_the_results": {"notes": ["The Born charges, as means over directions and each element's atoms, are 1.98 for Zn and −1.98 for S."]}, "run_times": {"this_property": ["r²SCAN DFPT Γ-point phonons, permittivity and Born charges with their ground state (16 atoms, 98 k-points, further k-points of its own for the field's response): 89 s on 16 vCPUs (AMD EPYC)."]}}